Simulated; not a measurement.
{"formula": "Zn3TeS2", "space_group": "Cc", "property": "point defect", "of": {"defect": "Li on Zn's site", "site": ["Zn", "4a", 0.0364, 0.2355, 0.5024]}, "method": {"name": "DD-RSH-CAM supercell at one k-point, with the atoms held where r²SCAN left them after a search in PBEsol, and corrected for its size", "program": "VASP 6.6.1, with our DFT code for the band gap and the permittivities, and pydefect 0.10.1 for the correction", "known_error": "Four deep acceptors' levels were 0.4 to 1.2 eV deeper than measured."}, "notes": ["Only the nearest neighbours are listed, so longer bonds may be left out.", "The remaining notes are on the crystal's structure and ground state.", "The gap in r²SCAN is typically 20 to 30% too narrow, by our tests."], "values": {"host_band_gap_eV": 3.08, "stable_charges": [0, -1], "further_charges_may_be_stable": true, "transition_levels": [{"charges": "0/-1", "above_valence_band_eV": 0.5, "below_conduction_band_eV": 2.58}]}, "structure": {"cell": {"a": 6.892, "b": 11.947, "c": 6.883, "beta": 109.35}, "sites": [["Zn", "4a", 0, 0.0813, 0], ["Zn", "4a", 0.0364, 0.2355, 0.5024], ["Zn", "4a", 0.0448, 0.3992, 0.0326], ["Te", "4a", 0.4021, 0.0859, 0.1348], ["S", "4a", 0.4005, 0.2568, 0.6369], ["S", "4a", 0.4021, 0.4171, 0.1359]], "relaxed_in": "r²SCAN", "starting_structure": "a calculated one from the Alexandria database"}, "ground_state": {"method": "r²SCAN", "program": "our DFT code", "energy_above_hull_meV_per_atom": 42, "magnetic_order": "none"}, "notes_on_the_results": {"notes": ["Charges from +1 to −1 were calculated, in a supercell of 48 atoms whose images lie 10.5 Å apart. There, at one mean-value k-point, away from Γ, VASP relaxed eleven defect structures with PBEsol, and then, with r²SCAN, the best at each charge that the defect held. A relaxation stops, often at its first step in the second functional, once it is predicted to gain under 4 meV more in the first or 8 meV in the second, and that gain is counted. One that runs out of steps may have up to 50 meV left. The size correction (after Kumagai and Oba) uses a static permittivity of 9.6 to 9.7 by axis. Of three sites it is on the one that is lowest at a charge of −1, by 0.08 and 0.24 eV in PBEsol. Its other charges were started only there, and on another site its levels may differ.", "VASP then ran DD-RSH-CAM on two of the defect's structures and on the perfect cell, with the atoms held. Those are the states that were stable in r²SCAN or might become so, and the hybrid hasn't tested any other charge. The valence-band top is the perfect cell's highest level, moved by r²SCAN's step from its k-point to the true top, and the gap of 3.1 eV is DD-RSH-CAM's by our DFT code. These values leave out spin–orbit coupling, which narrows the ground state's gap by 0.10 eV. DD-RSH-CAM's share of exact exchange falls from 100% at short range to 16% at long range, which is the inverse of the crystal's electronic permittivity, and is half way between at 0.4 Å.", "As the Fermi level rises through the gap, the defect's charge goes from 0 to −1. (0/−1) lies 0.50 eV above the valence-band top and 2.58 eV below the conduction-band bottom. No positive state was found to be stable in the gap (but no starting structure put a second hole into the first one's distortion).", "Counting from the valence-band top, the study from r²SCAN's energies, in HSE06's gap of 2.6 eV, has (0/−1) at 0.46 eV. That puts (0/−1) 2.12 eV below HSE06's conduction-band bottom. That study's energy at a charge of 0 isn't plain r²SCAN's, whose self-interaction tends to spread a carrier. The trapped hole's energy is taken from its orbital, as calculated in the same structure without that carrier.", "At a charge of −1, it has 3 S at 2.40 to 2.43 Å and 1 Te at 2.69 Å, where Zn had 3 S at 2.37 Å and 1 Te at 2.61 Å. At a charge of 0, with one unpaired electron and 77% of the atoms' spin on two Te, it has 3 S at 2.35 to 2.40 Å and 1 Te at 3.05 Å, where Zn had 3 S at 2.37 Å and 1 Te at 2.61 Å, and lies 0.3 Å off the site.", "With self-interaction taken out, the study in r²SCAN traps a hole 0.46 eV from the valence-band top, at a charge of 0. Methods can differ by half an eV or more on such a carrier, even on one structure."]}, "run_times": {"this_property": ["Our DFT code, r²SCAN DFPT permittivity and Born charges with their ground state (12 atoms, 4×4×4 k-mesh, further k-points of its own for the field's response): 1.8 min on 16 vCPUs (AMD EPYC).", "Our DFT code, RPA@r²SCAN dielectric matrix at one q-point with its ground state (12 atoms, 3 k-points, 1,115 empty bands, 150 eV screening cutoff): 22 s on 16 vCPUs (AMD EPYC).", "Our DFT code, DD-RSH-CAM single point (12 atoms, 36 k-points): 52 s on 16 vCPUs (AMD EPYC).", "Our DFT code, r²SCAN single point (12 atoms, 36 k-points): 11 s on 4 vCPUs (Intel Xeon 6975P-C).", "Our DFT code, HSE06 single point (12 atoms, 36 k-points): 83 s on 16 vCPUs (Intel Xeon).", "Our DFT code, r²SCAN single point with band energies (12 atoms, 80 k-points, bands at 4 k-points): 13 s on 4 vCPUs (Intel Xeon 6975P-C).", "Our DFT code, r²SCAN DFPT Γ-point phonons, permittivity and Born charges with their ground state (12 atoms, 4×4×4 k-mesh, further k-points of its own for the field's response): 1.8 min on 16 vCPUs (AMD EPYC).", "pydefect, finite-size charge corrections, 14 runs: 2 to 3 s each on 4 vCPUs, summing to 30 s.", "Its runs, timed or not, include those on the perfect crystal, and the semilocal search for the defect's structures."]}}